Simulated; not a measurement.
{"formula": "Tl2SnCl5F", "space_group": "I4mm", "property": "relaxed structure and formation energy", "method": {"name": "r²SCAN+rVV10", "program": "our DFT code"}, "notes": ["A learned potential took the relaxation's first steps, and DFT finished it. No distortion of lower symmetry was looked for, except any that an order of spins or orbitals brings, so the crystal may be unstable against one.", "The values with spin–orbit coupling rest on a further run, with no atom moved. All the others leave it out. In our tests on six compounds, our DFT code and VASP differed by 0.01 eV per atom on average in the coupling's effect on the formation energy.", "The hull is built from a list of measured and predicted phases of these elements, in the same method. Most of those were relaxed by a learned potential and then loosely by DFT, which in a few left the potential's cell as it was.", "Without spin–orbit coupling, which lowers free atoms of Tl, Pb, Bi and Po, the cohesive energy is too high.", "A label such as Cl1 counts that element's sites, in the structure's order.", "Our list of phases has no other structure of this formula, so none was compared.", "Without spin–orbit coupling, the gap in r²SCAN+rVV10 of a halide of Tl or Pb is typically about 10% too narrow."], "structure": {"cell": {"a": 6.979, "c": 9.506}, "sites": [["Tl", "4b", 0, 0.5, 0], ["Sn", "2a", 0, 0, 0.2469], ["Cl", "2a", 0, 0, 0.5015], ["Cl", "8c", 0.2473, 0.2473, 0.2472], ["F", "2a", 0, 0, 0.04]], "relaxed_in": "r²SCAN+rVV10", "before_relaxation": {"source": "a calculated one from the Alexandria database", "space_group": "I4mm", "cell": {"a": 7.196, "c": 10.047}, "sites": [["Tl", "4b", 0, 0.5, 0], ["Sn", "2a", 0, 0, 0.2391], ["Cl", "2a", 0, 0, 0.4832], ["Cl", "8c", 0.2426, 0.2426, 0.2365], ["F", "2a", 0, 0, 0.0396]]}}, "values": {"formation_energy_eV_per_atom": -1.487, "energy_above_hull_meV_per_atom": 20, "cohesive_energy_eV_per_atom": 3.22, "band_gap_eV": 3.06, "gap_is_direct": false, "least_direct_gap_eV": 3.33, "density_g_per_cm3": 5.19, "volume_Å3_per_atom": 25.72, "magnetic_order": "none", "formation_energy_with_spin_orbit_eV_per_atom": -1.441, "band_gap_with_spin_orbit_eV": 3.05, "least_direct_gap_with_spin_orbit_eV": 3.33, "dimensions_of_bonding": 3, "is_polar": true, "nearest_neighbours_Å": {"Sn–F": 1.97, "Sn–Cl": 2.42, "Tl–Cl": 3.41}, "neighbours": {"Tl": "10 Cl (4 at 3.41, 4 at 3.44 and 2 at 3.49 Å)", "Sn": "1 F at 1.97 Å and 5 Cl (1 at 2.42 and 4 at 2.44 Å) [SnFCl₅ octahedron]", "Cl1": "1 Sn at 2.42 Å and 4 Tl at 3.49 Å", "Cl2": "1 Sn at 2.44 Å and 4 Tl (2 at 3.41 and 2 at 3.44 Å)", "F": "1 Sn at 1.97 Å"}, "shortest_distances_of_other_pairs_Å": {"Tl–F": 3.51}, "lowest_mixture_of_other_formulas": [{"formula": "Tl2SnCl6", "space_group": "Fm-3m", "share_of_atoms": 0.833, "formation_energy_eV_per_atom": -1.31, "structure_is_from": "the Materials Project"}, {"formula": "Tl2SnF6", "space_group": "P-3m1", "share_of_atoms": 0.167, "formation_energy_eV_per_atom": -2.493, "structure_is_from": "the Materials Project"}], "energy_above_that_mixture_meV_per_atom": 20}, "notes_on_the_results": {"notes": ["Through its 10 Cl, Tl shares faces with 6 Tl and 2 Sn, edges with 2 Sn, and corners with 10 Tl. Through its 5 Cl and 1 F, Sn shares faces with 4 Tl, and edges with 4 Tl.", "The formation energy is relative to hcp Tl, grey Sn, Cl₂ molecules and F₂ molecules.", "No moments survive from a start with parallel spins.", "The band gap is indirect, from the zone-boundary point k = (0, 0, 1) to Γ. The least direct gap lies at Γ. Here k is in the reciprocal axes of the conventional cell."], "on_the_method": {"known_error": "On compounds with a large volume per atom in our tests, it missed measured formation enthalpies by 0.06 eV per atom and volumes by 1.7% on average. Its competing phases and elements may have used any of our builds. Put on one zero, their energies agreed within 0.13 meV per atom in nine of ten, but about one magnetic run in fifty ended in another state."}}, "run_times": {"relaxation_and_ground_state": ["The learned potential PET-MAD, first guess at the structure, which DFT may not use (9 atoms): 15 s on 4 vCPUs (AMD EPYC).", "Our DFT code, r²SCAN+rVV10 single point, 2 runs (9 atoms): 9 s (3×3×3 k-mesh) and 20 s (75 k-points, spin-polarised) on 4 vCPUs (Intel Xeon).", "Our DFT code, r²SCAN+rVV10 relaxation (9 atoms, 75 k-points, 7 steps): 27 s on 4 vCPUs (Intel Xeon).", "Our DFT code, r²SCAN+rVV10 relaxation (9 atoms, 192 k-points, 2 steps): 9 s on 16 vCPUs (AMD EPYC).", "Our DFT code, r²SCAN+rVV10 single point with band energies, 2 runs (9 atoms, 75 k-points): 8 s (bands at 6 k-points) and 13 s (bands at 34 k-points) on 4 vCPUs (Intel Xeon).", "Our DFT code, r²SCAN+rVV10+SOC single point with band energies (9 atoms, 3×3×3 k-mesh, bands at 9 k-points): 10 s on 16 vCPUs (Intel Xeon).", "Together these used 11 vCPU-minutes."]}}